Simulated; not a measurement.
{"formula": "MnTi2O5", "space_group": "C2/c", "property": "electric field gradients and quadrupole couplings", "method": {"name": "r²SCAN+U (U = 1.7 eV on Mn and 1.4 eV on Ti)", "program": "dft", "known_error": "In our tests on 74 crystals, none a known magnet or with a U, 83 quadrupole couplings lay typically 10% from the measured ones, but small ones can be far off, and in four salts with nearly degenerate d orbitals Fe's Mössbauer splittings were mostly 1.6 to 3 times too large."}, "notes": ["The gradients are for atoms at rest. Vzz is the tensor's principal value of largest size. A coupling is the size of eQVzz/h, for the isotope's tabulated quadrupole moment Q (Stone, IAEA, INDC(NDS)-0833, 2021). A site's number counts its element's sites in the structure's order.", "The gradients are those of the magnetic state, whose order, uneven filling of the orbitals or slight distortion can give a site a gradient or an asymmetry that the structure's symmetry forbids. Where it makes a site's atoms differ, the largest is given. An NQR line leaves out the hyperfine field of that order, which would split it.", "The remaining notes are on the crystal's structure and ground state.", "In our tests on oxides of divalent Mn or Ni, the gap in r²SCAN with a U was mostly too narrow, by up to 1.8 eV.", "r²SCAN+U can choose the wrong magnetic order, or give one to a crystal that really has none."], "caution": "Some of these results are doubtful; see the notes after them.", "structure": {"cell": {"a": 10.017, "b": 5.297, "c": 7.09, "beta": 110.13}, "sites": [["Mn", "4a", 0, 0, 0], ["Ti", "8f", 0.1337, 0.4863, 0.2178], ["O", "4e", 0, 0.2264, 0.25], ["O", "8f", 0.0866, 0.362, 0.9434], ["O", "8f", 0.1984, 0.1801, 0.6704]], "relaxed_in": "r²SCAN+U (U = 1.7 eV on Mn and 1.4 eV on Ti)", "starting_structure": "a calculated one from the Open Quantum Materials Database"}, "values": {"sites": {"Mn": {"Vzz_1e21_V_per_m2": -3.49, "asymmetry": 0.6, "Vzz_axis": "at 30° to its shortest bond (to O)", "isotope": "55Mn", "quadrupole_coupling_size_MHz": 27.9, "highest_NQR_line_MHz": 7.88}, "Ti": {"Vzz_1e21_V_per_m2": 1.6, "asymmetry": 0.51, "isotope": "49Ti", "quadrupole_coupling_size_MHz": 9.55, "highest_NQR_line_MHz": 1.99}, "O1": {"Vzz_1e21_V_per_m2": -3.72, "asymmetry": 0.32, "isotope": "17O", "quadrupole_coupling_size_MHz": 2.3, "highest_NQR_line_MHz": 0.677}, "O2": {"Vzz_1e21_V_per_m2": 2.61, "asymmetry": 0.89, "isotope": "17O", "quadrupole_coupling_size_MHz": 1.61, "highest_NQR_line_MHz": 0.435}, "O3": {"Vzz_1e21_V_per_m2": -2.78, "asymmetry": 0.1, "isotope": "17O", "quadrupole_coupling_size_MHz": 1.72, "highest_NQR_line_MHz": 0.515}}}, "ground_state": {"method": "r²SCAN+U", "program": "dft", "energy_above_hull_meV_per_atom": 35, "magnetic_order": "antiferromagnetic"}, "notes_on_the_results": {"notes": ["By Löwdin's projections, Mn's d orbitals hold 5.21 electrons, and dxy + dx²−y² − (dxz + dyz)/2 − dz² is −0.03, with z along the axis of Vzz. These counts move charge from anions to cations, so they compare only between sites with like neighbours, and to about 0.03 electron. A positive imbalance makes Vzz more positive, but uneven p orbitals, which aren't counted, often outweigh it.", "Where the asymmetry is near 1, Vzz's sign and axis say little.", "The remaining notes are on the crystal's structure and ground state.", "Another structure of this formula, one built by analogy in space group Cmcm, lies 19 meV per atom below the crystal."]}, "run_times": {"this_property": ["r²SCAN+U single point with electric field gradients (16 atoms, 245 k-points, spin-polarised): 35 s on 16 vCPUs (AMD EPYC).", "r²SCAN+U single point (16 atoms, 245 k-points, spin-polarised): 39 s on 16 vCPUs (AMD EPYC).", "Together these used 20 vCPU-minutes."]}}